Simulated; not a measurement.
{"formula": "Ti2Si", "space_group": "I4/mcm", "property": "surface energy and work function", "of": {"face": "(1 1 0)", "terminations": ["2 Ti, with Ti at 1.33 Å beneath it as cut", "Ti, with 2 Si at 0.84 Å beneath it as cut"]}, "method": {"name": "r²SCAN on a slab", "program": "dft", "known_error": "In our r²SCAN tests, work functions were 0.2 eV too low on average and up to 0.7 (37 faces of 16 crystals), and five elements' mean surface energies within 21% of measurement; compounds' are untested."}, "notes": ["The surface stress is rough: in our test on one face of a metal, it went from 0.8 to 1.9 N/m with the mesh and the thickness.", "The cut breaks 42.2 Ti–Ti (2.67 to 3.29 Å) and 18.7 Ti–Si (2.63 Å) bonds per nm², for the two new faces together.", "The slab's two sides differ, so its energy and stress are their means, and any pair of numbers is in the order of the terminations.", "The slab is bare and stoichiometric. A learned potential (PET-OMat) chose its cut and starting positions, from which r²SCAN relaxed it, with its middle held. A reconstruction may have been missed, and no other thickness was tried."], "values": {"mean_surface_energy_J_per_m2": 2.67, "work_function_eV": [3.66, 3.15], "mean_tensile_surface_stress_averaged_over_directions_N_per_m": 1.0, "outer_atoms_move_out_from_slab_middle_A": [{"Ti": -0.12}, {"Ti": -0.21}]}, "structure": {"cell": {"a": 6.134, "c": 4.919}, "sites": [["Ti", "8h", 0.1537, 0.6537, 0], ["Si", "4a", 0, 0, 0.25]], "relaxed_in": "r²SCAN", "starting_structure": "a calculated one, made by putting other elements into a structure from the Materials Project or the Crystallography Open Database and relaxing it with the learned potential PET-OMat", "slab": {"atoms": 24, "thickness_A": 17.3, "surface_cell": {"a": 4.92, "b": 4.99, "gamma": 60.4}}}, "ground_state": {"method": "r²SCAN", "program": "dft", "energy_above_hull_meV_per_atom": 0, "magnetic_order": "none"}, "run_times": {"this_property": ["The learned potential PET-OMat, first guess at the structure, which DFT may not use (6 atoms): 7 s on 4 vCPUs (Intel Xeon).", "The learned potential PET-OMat, screening and relaxations of candidate slabs, 3 runs (at most 112 atoms): from 38 s (1 face) to 2.3 min (14 faces) on 16 vCPUs (AMD EPYC), summing to 3.7 min.", "r²SCAN relaxation in a fixed cell (24 atoms, 64 k-points, cell with vacuum, 5 steps): 4 s on one H100 GPU.", "r²SCAN relaxation in a fixed cell (24 atoms, 64 k-points, cell with vacuum, 5 steps): 2.5 min on 4 vCPUs (AMD EPYC 7R43).", "r²SCAN single point, 4 runs: from 21 s (6 atoms, 1,815 k-points) to 4.7 min (24 atoms, 121 k-points, cell with vacuum) on 4 vCPUs, summing to 8.3 min.", "r²SCAN relaxation in a fixed cell, 2 runs (cell with vacuum): 26 s (30 atoms, 48 k-points, 4 steps) and 74 s (60 atoms, 24 k-points, 5 steps) on 16 vCPUs (AMD EPYC).", "r²SCAN single point, 3 runs: from 17 s (12 atoms, 1,210 k-points) to 72 s (60 atoms, 55 k-points, cell with vacuum) on 16 vCPUs (AMD EPYC), summing to 1.9 min.", "r²SCAN single point (6 atoms, 2,178 k-points): 29 s on 4 vCPUs (AMD EPYC).", "Together these used 2.7 vCPU-hours and 4 s of an H100.", "These runs were for 4 cuts of its faces together."]}}